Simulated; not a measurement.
{"formula": "Ta5W4Ru", "space_group": "P4/mmm", "property": "orbital make-up of the electronic states", "method": {"name": "r²SCAN, with Löwdin's projections of the states", "program": "our DFT code", "known_error": "In our tests on 61 crystals, our DFT code and VASP agreed within 0.05 eV on a centre and 1 point on a share nine times in ten, but another choice of orbitals often changes a share by 10 to 60% of itself, and typically moves a centre by 0.1 eV, or by 0.3 for an early metal's d and 0.7 for a metal's p."}, "notes": ["Our DFT code projects the states on free atoms' orbitals, made orthogonal by Löwdin's method, and our own script averages over energy, so counts and shares are approximate.", "A shell's centre is the mean energy of the middle 80% of its filled states, over all its element's atoms, and its marks are the means around their 10% and 90% points. Its count includes its share of the bonds, so a formally empty shell has one too.", "Energies are from the Fermi level, and states are counted down to −12 eV, or −17 for Ta 5d and W 5d. A shell may have gaps between its marks, so its centre is a mean and needn't be a level. Weight in a distant band can pull a mark far out, and the centre too.", "Densities of states are of both spins, and are converged to about 5%, except beside narrow peaks and in dips. Those at the Fermi level are averaged over about 0.1 eV, so beside a steep edge they take in its tail.", "The rest of the states lies in shells that aren't named, such as most elements' outer s, or in no orbital, as between the atoms. Most metals' empty p shells aren't projected on, so their neighbours' counts and shares take in part of that weight.", "These states are calculated without spin–orbit coupling, which would split Ta 5d and W 5d."], "values": {"filled_shells": {"Ta 5d": {"electrons_per_atom": 3.9, "centre_eV": -2.45, "lower_mark_eV": -4.7, "upper_mark_eV": -0.7}, "W 5d": {"electrons_per_atom": 5.0, "centre_eV": -2.17, "lower_mark_eV": -4.4, "upper_mark_eV": -0.6}, "Ru 4d": {"electrons_per_atom": 7.3, "centre_eV": -3.22, "lower_mark_eV": -4.9, "upper_mark_eV": -1.4}}, "states_at_the_fermi_level_per_eV_per_atom": 0.47, "mean_states_per_eV_per_atom_in_ranges_from_the_fermi_level": {"−1.5 to 0 eV": 1.04, "−0.3 to 0 eV": 0.59, "0 to 0.3 eV": 0.42, "0 to 1.5 eV": 0.55}, "shares_at_the_fermi_level_percent": {"W 5d": 43, "Ta 5d": 32, "Ru 4d": 7, "the rest": 18}, "states_at_the_fermi_level_per_eV_per_atom_of_its_element": {"Ta 5d": 0.3, "W 5d": 0.5, "Ru 4d": 0.33}}, "structure": {"cell": {"a": 3.209, "c": 16.104}, "sites": [["Ta", "1a", 0, 0, 0], ["Ta", "2g", 0, 0, 0.202], ["Ta", "2g", 0, 0, 0.401], ["W", "2h", 0.5, 0.5, 0.1005], ["W", "2h", 0.5, 0.5, 0.3024], ["Ru", "1d", 0.5, 0.5, 0.5]], "relaxed_in": "r²SCAN", "starting_structure": "a calculated one from the Open Quantum Materials Database"}, "ground_state": {"method": "r²SCAN", "program": "our DFT code", "energy_above_hull_meV_per_atom": 13, "magnetic_order": "none"}, "notes_on_the_results": {"notes": ["Within 1.5 eV of the Fermi level the density of states, per eV and atom and averaged over about 0.1 eV, is highest (1.33) at −1.00 eV. It stays above half of that from −2.78 to −0.28 eV, which reaches beyond those 1.5 eV. Within 1.5 eV of the Fermi level it is lowest (0.40) at +0.35 eV."]}, "run_times": {"this_property": ["Our DFT code, r²SCAN single point with density of states (10 atoms, 363 k-points, 1,600-point k-mesh for the density of states): 21 s on 16 vCPUs (AMD EPYC)."]}}